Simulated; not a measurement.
{"material": "Fm-3m Ir(111) on P4₂/mnm IrO₂(101)", "family": "joints between two conductors", "design": {"substrate": "IrO2", "film": "Ir", "fit": 1}, "method": "One abrupt interface between two stoichiometric slabs in vacuum, at 0 K, with the film strained to the substrate. Indices are on the axes of each space group's standard setting. Each crystal was relaxed beforehand in r²SCAN+rVV10 in VASP. The learned potential PET-MAD ranked its faces and endings, and with D3 chose the arrangement, and but for magnetic metals and some other magnets set the film's thinning and inner displacements and each slab's far face, which DFT holds as they are. r²SCAN+rVV10 in our DFT code (PAW, 480 eV, dipole correction) relaxed up to 6 Å on each side of the interface, and the same atoms of each slab alone, for up to three pairs of endings. The values are those of the pair with the highest work of separation less the cost of its two cuts, which is the potential's less what the bare slabs gain in DFT.", "check_against_measurements": {"summary": "The works were compared with published values for 30 pairs. The 6 pairs of solid elements, whose values rest on estimated surface energies, were 0.27 J/m² off (root mean square), but the 24 of a metal on a carbide, nitride or boride, mostly measured as liquid drops and then raised by 28% (the median by which the solid metals' calculated surface energies exceed their liquids' measured surface tensions), were 1.3 J/m² too high on average, and their differences hardly beat predicting none (1.15 against 1.26 J/m²). The work functions of 41 faces, nearly all of elements, were 0.31 eV off, and 0.11 eV too low on average. Works between other compounds, and the distance, are unchecked. About a fifth of the library was added after this comparison: most of its magnets, ordered alloys and semimetals, every crystal of over 24 atoms, and those with Pr, Nd or a noble gas.", "properties": {"work of separation": {"bar": "missed, with an error in a change of 1.18 J/m², against a bar of 0.45 and 1.44 for predicting no change", "least_change_taken_as_resolved": "1.45 J/m²"}, "contact potential": {"bar": "missed, with an error in a change of 0.41 eV, against a bar of 0.30 and 0.82 for predicting no change", "least_change_taken_as_resolved": "0.45 eV"}}}, "warnings": ["Nothing tests how far the two crystals would react in time, or whether this interface could be grown. Other faces, endings or oxygen contents can give very different values."], "substrate": {"formula": "IrO2", "space_group": "P4_2/mnm", "lattice_lengths_A": [4.47, 4.47, 3.159], "face": "(101)", "cells_in_the_ending": 1, "outer_planes_before_relaxing": "O₂, Ir₂ at 0.8 Å, O₂ at 1.6 Å, O₂ at 2.6 Å", "on_the_relaxed_bare_face": "each element's outermost atom lies at a depth of 0.0 Å for O and 0.8 Å for Ir", "bare_work_function_eV": 5.38}, "film": {"formula": "Ir", "space_group": "Fm-3m", "lattice_lengths_A": [3.833, 3.833, 3.833], "face": "(111)", "cells_in_the_ending": 1, "outer_planes_before_relaxing": "Ir, Ir at 2.2 Å", "note": "The lattice lengths are the unstrained crystal's, and the bare levels the strained film's.", "bare_work_function_eV": 5.65}, "fit": "4 cells of Ir(111) on 1 of IrO₂(101), with [1-21] along [010], in 24.5 Å² and 54 atoms; the film is strained by +1.0% and −4.8% in the plane and +1.0% along its normal", "values": {"work_of_separation_J_per_m2": 3.18, "shortest_distance_across_A": 1.99, "contact_potential_eV": 0.26}, "standard_errors": {}, "definitions": {"work_of_separation_J_per_m2": "The energy to part the interface into two relaxed slabs, with the film still strained.", "shortest_distance_across_A": "The shortest distance between an atom of the substrate and one of the film.", "contact_potential_eV": "The film's work function less the substrate's, on the bare faces that join."}, "search": ["the learned potential PET-MAD, with D3's dispersion, relaxed 32 placings, and has a work of separation of 3.40 J/m² for this one", "IrO₂ ends, before relaxing and in one cell of its face, in O₂, Ir₂ at 0.8 Å, O₂ at 1.6 Å, O₂ at 2.6 Å"], "other_endings": [], "bonding": "shortest distance across 1.99 Å (Ir–O, the film's atom first); contacts within 1.17 times their covalent radii and 0.7 Å of both atoms' shortest: Ir–O 8.2 per nm² at 1.99–2.00 Å, Ir–Ir 8.2 per nm² at 2.66–2.67 Å", "structure": {"cell_A": [[4.47, 0.0, 0.0], [0.0, 5.474, 0.0], [0.0, 0.0, 38.4]], "symbols": "O O Ir Ir O O O O Ir Ir O O O O Ir Ir O O O O Ir Ir O O O O Ir Ir O O Ir Ir Ir Ir Ir Ir Ir Ir Ir Ir Ir Ir Ir Ir Ir Ir Ir Ir Ir Ir Ir Ir Ir Ir", "substrate_atoms": 30, "positions_from_the_learned_potential_A": [[1.37, 0.69, 6.75], [0.86, 3.43, 6.75], [0.11, 1.89, 7.55], [2.12, 4.62, 7.55], [3.1, 2.98, 8.32], [3.6, 0.24, 8.32], [1.41, 4.37, 9.36], [0.83, 1.63, 9.36], [4.45, 0.0, 10.11], [2.25, 2.74, 10.11], [3.08, 1.12, 10.92], [3.62, 3.85, 10.92], [1.38, 2.52, 11.91], [0.85, 5.26, 11.91], [0.0, 3.65, 12.71], [2.24, 0.91, 12.71], [3.09, 4.77, 13.5], [3.62, 2.03, 13.5], [1.37, 0.69, 14.49], [0.86, 3.43, 14.49], [0.0, 1.83, 15.29], [2.23, 4.56, 15.29], [3.1, 2.97, 16.05], [3.6, 0.24, 16.06], [1.33, 4.33, 17.09], [0.9, 1.6, 17.09], [0.03, 0.04, 17.92], [2.2, 2.78, 17.92], [3.2, 1.27, 18.67], [3.5, 4.0, 18.67], [4.25, 2.72, 31.65], [0.5, 1.35, 29.46], [3.45, 1.35, 27.24], [4.18, 2.72, 24.96], [0.44, 1.34, 22.73], [3.36, 1.34, 20.64], [4.25, 5.45, 31.65], [0.5, 4.09, 29.46], [3.45, 4.09, 27.24], [4.18, 5.46, 25.0], [0.44, 4.09, 22.74], [3.38, 4.08, 20.64], [2.02, 4.09, 31.65], [2.74, 2.72, 29.46], [1.22, 2.72, 27.24], [1.94, 4.09, 25.01], [2.65, 2.72, 22.77], [1.17, 2.73, 20.4], [2.02, 1.35, 31.65], [2.74, 5.45, 29.46], [1.22, 5.46, 27.24], [1.94, 1.35, 25.02], [2.66, 5.45, 22.79], [1.11, 5.46, 20.39]], "relaxed_positions_A": [[1.37, 0.69, 6.75], [0.86, 3.43, 6.75], [0.11, 1.89, 7.55], [2.12, 4.62, 7.55], [3.1, 2.98, 8.32], [3.6, 0.24, 8.32], [1.41, 4.37, 9.36], [0.83, 1.63, 9.36], [4.45, 0.0, 10.11], [2.25, 2.74, 10.11], [3.08, 1.12, 10.92], [3.62, 3.85, 10.92], [1.38, 2.52, 11.91], [0.85, 5.26, 11.91], [0.0, 3.65, 12.71], [2.24, 0.91, 12.71], [3.09, 4.77, 13.5], [3.62, 2.04, 13.5], [1.38, 0.69, 14.48], [0.86, 3.43, 14.48], [-0.0, 1.82, 15.28], [2.23, 4.56, 15.28], [3.1, 2.97, 16.05], [3.6, 0.23, 16.05], [1.34, 4.33, 17.07], [0.89, 1.59, 17.07], [0.04, 0.03, 17.92], [2.19, 2.77, 17.91], [3.2, 1.27, 18.66], [3.5, 4.0, 18.66], [4.26, 2.73, 31.64], [0.51, 1.36, 29.45], [3.46, 1.36, 27.23], [4.19, 2.73, 24.96], [0.44, 1.36, 22.74], [3.35, 1.35, 20.64], [4.26, 5.46, 31.64], [0.51, 4.1, 29.45], [3.46, 4.1, 27.23], [4.19, 5.47, 25.0], [0.44, 4.1, 22.75], [3.37, 4.1, 20.64], [2.03, 4.1, 31.64], [2.75, 2.73, 29.45], [1.23, 2.73, 27.23], [1.95, 4.1, 25.02], [2.66, 2.73, 22.79], [1.17, 2.73, 20.37], [2.03, 1.36, 31.64], [2.75, 5.47, 29.45], [1.23, 5.47, 27.23], [1.95, 1.36, 25.03], [2.66, 5.46, 22.79], [1.11, 5.47, 20.36]], "largest_force_eV_per_A": 0.016}, "run_times": ["structure search with the learned potential PET-MAD and D3 (54 atoms): 126 s on 16 vCPUs (Intel Xeon).", "r²SCAN+rVV10 relaxation of a slab in our DFT code, 3 runs (24 to 54 atoms): 26 to 169 s each on 16 vCPUs (AMD EPYC).", "r²SCAN+rVV10 single point of a slab in our DFT code, 3 runs (24 to 54 atoms): 19 to 73 s each on 16 vCPUs (AMD EPYC, Intel Xeon)."]}